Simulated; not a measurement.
{"formula": "SrAgAl6", "space_group": "P4/mmm", "property": "surface energy and work function", "of": {"face": "(0 0 1)", "termination": "half a plane of Sr, with Al at 1.30 Å beneath it as cut"}, "method": {"name": "r²SCAN on a slab", "program": "dft", "known_error": "In our r²SCAN tests, work functions were 0.2 eV too low on average and up to 0.7 (37 faces of 16 crystals), and five elements' mean surface energies within 21% of measurement; compounds' are untested."}, "notes": ["The surface stress is rough: in our test on one face of a metal, it went from 0.8 to 1.9 N/m with the mesh and the thickness.", "The cut leaves half of one plane on each side, and a face that ends in a whole plane can have very different values.", "The cut breaks 40.9 Sr–Al (3.38 to 3.56 Å) and 5.1 Al–Al (2.59 Å) bonds per nm², for the two new faces together.", "The slab is bare and stoichiometric. A learned potential (PET-OMat) chose its cut and starting positions, from which r²SCAN relaxed it. A reconstruction may have been missed, and no other thickness was tried."], "structure": {"cell": {"a": 4.421, "c": 8.461}, "sites": [["Sr", "1a", 0, 0, 0], ["Ag", "1b", 0, 0, 0.5], ["Al", "2h", 0.5, 0.5, 0.153], ["Al", "4i", 0, 0.5, 0.3294]], "relaxed_in": "r²SCAN", "starting_structure": "a calculated one from the Alexandria database", "slab": {"atoms": 32, "thickness_A": 16.9, "surface_cell": {"a": 4.42, "b": 8.84, "gamma": 90.0}}}, "values": {"surface_energy_J_per_m2": 1.05, "work_function_eV": 3.07, "tensile_surface_stress_averaged_over_directions_N_per_m": 1.9, "outer_atoms_move_out_from_slab_middle_A": {"Sr": -0.21}}, "ground_state": {"method": "r²SCAN", "program": "dft", "energy_above_hull_meV_per_atom": 23, "magnetic_order": "none"}, "notes_on_the_results": {"notes": ["Another cut of this face gives 1.13 J/m², as the mean of its two sides."]}, "run_times": {"this_property": ["The learned potential PET-OMat, first guess at the structure, which DFT may not use (8 atoms): 7 s on 4 vCPUs (AMD EPYC).", "The learned potential PET-OMat, screening and relaxations of candidate slabs, 3 runs (at most 112 atoms): from 26 s (1 face) to 6.0 min (12 faces) on 16 vCPUs, summing to 7.0 min.", "r²SCAN relaxation in a fixed cell, 4 runs (cell with vacuum): from 19 s (16 atoms, 81 k-points, 4 steps) to 50 s (32 atoms, 45 k-points, 4 steps) on 16 vCPUs (Intel Xeon), summing to 2.2 min.", "r²SCAN single point, 5 runs: from 15 s (16 atoms, 728 k-points) to 52 s (32 atoms, 91 k-points, cell with vacuum) on 16 vCPUs (Intel Xeon), summing to 2.6 min.", "r²SCAN single point, 3 runs (8 atoms): from 14 s (1,352 k-points) to 31 s (1,430 k-points) on 4 vCPUs (Intel Xeon), summing to 65 s.", "Together these used 3.2 vCPU-hours.", "These runs were for 4 cuts of its faces together."]}}